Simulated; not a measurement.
{"material": "amorphous SiO₂/largely crystalline HfO₂ with an oxide layer of 75% Po and 25% Ra", "family": "dipole layers between amorphous silica and largely crystalline hafnia", "design": {"dopant": "Ra", "codopant": "Po", "share": 75}, "added_cations_1e14_per_cm2": {"Po": 5.44, "Ra": 1.81}, "method": "Learned potentials made this structure. NEP89 quenched the two films, and PET-MAD relaxed them, and then, with every mass set to 25 u, melted the middle of the stack at 5000 K, held it at 3200 K for 4.5 ps, cooled it to 1400 K in 9 ps and then to 100 K, and relaxed it. r²SCAN at 500 eV (PAW, Γ point, dipole correction) then relaxed it for up to 12 steps, towards 0.12 eV/Å. Atoms tagged 0 stayed where the potentials put them, and those tagged 2 moved as one body. The undoped stacks' and crystalline oxides' values were calculated beforehand in the DFT code, with the same PAW files. A threshold shift is the vacuum step of a blank, which is the same stack with a layer of HfO₂, less this stack's.", "check_against_measurements": "This method missed its check: for six elements, differences between mean shifts were 0.32 V off, where 0.25 was allowed and predicting no change gives 0.44. That supports a large change's direction, and not its size. The other quantities are unchecked. No measured shift was compared for Po. No measured shift was compared for Ra.", "limits": "There is no silicon channel, gate metal or fixed charge, and the layer was put at the interface by hand. The potentials have no explicit long-range electrostatics. PET-MAD's energies favour large dipoles more than r²SCAN's do, so it probably exaggerates differences between layers. The slab's free faces can set its gap. The melt's height is fixed by an assumed volume for each oxide, which the added thickness mostly repeats.", "note": "This is one small glass. Its step scatters from glass to glass by 0.6 to 1.2 V, depending on the layer, so only the mean of many is a prediction. A state's shares are as the DFT code divides it among the atoms, and another division would give other shares.", "zero_of_the_shifts": "The blank only adds HfO₂ to HfO₂, which should shift nothing, yet its vacuum step lies 0.26 ± 0.05 V from that of the stack with no layer, for an unknown cause. So the zero of these shifts is unsure by about that much, and those from the blank were mostly more negative than the measured ones.", "threshold_shift_of_all_cells_V": {"mean": -1.266, "standard_error": 0.074, "cells": 126, "mean_from_the_stack_with_no_layer": -0.997}, "r2SCAN": {"vacuum_step_hafnia_less_silica_eV": -0.981, "slab_gap_eV": 3.049, "highest_filled_state_shares": {"Si": 0.0, "O": 0.96, "Hf": 0.04, "Ra": 0.0, "Po": 0.0}, "lowest_empty_state_shares": {"Si": 0.0, "O": 0.49, "Hf": 0.05, "Ra": 0.0, "Po": 0.46}, "threshold_shift_V": 0.019, "largest_force_left_eV_per_angstrom": 0.061, "dopants": {"Po": {"effective_coordination_number": 4.02, "oxygen_bond_angstrom": 2.116, "share_of_its_oxygens_on_Si": 0.25, "share_of_its_oxygens_on_Hf": 0.7}, "Ra": {"effective_coordination_number": 8.1, "oxygen_bond_angstrom": 2.906, "share_of_its_oxygens_on_Si": 0.05, "share_of_its_oxygens_on_Hf": 0.84}}, "Si_O_Si_bridges": 44, "oxygens_on_one_Si": 8, "O_O_bonds": 0}, "structure_from_the_learned_potentials": {"cell_angstrom": [10.5, 10.5, 30.0], "elements": "Si O Si O O Si Si O Si O O O O Si O Si O O O O Si O Si O O Si Si Si O O O O Si O O Si O O O Si O O O Si O Si O O O O O O O Si Si O O O O O O O Si Si Si O Si O O Si O O Hf Hf Hf Hf Hf O O O Hf Hf O Hf Hf O O O O O O Hf O O O O O O Hf Hf O Hf O O O O O O Hf O O O Hf O Hf O Hf Hf O O O O O Hf O Hf O O O O O Hf Hf O Hf Hf O O O O O O O O O O Ra O O Po Po O Ra Po O O O O O O Po O O Po O Po", "tags": "1111001010010000000001011110000101010010101000101011001100011111111100112221222221112211211212121111121211121212221211212212121212211221211121221111111111111111111111", "positions_angstrom": [[7.703, 5.033, 9.112], [4.249, 3.628, 11.803], [3.576, 10.149, 12.713], [2.079, 9.582, 12.787], [0.617, 8.298, 5.924], [5.634, 7.336, 8.605], [4.115, 4.579, 13.102], [6.863, 6.361, 9.054], [0.638, 9.832, 12.053], [8.092, 10.269, 8.0], [0.619, 5.64, 6.06], [5.152, 7.829, 10.019], [3.835, 1.949, 5.434], [0.667, 4.243, 6.89], [4.625, 6.351, 7.779], [8.202, 0.136, 6.406], [4.425, 3.103, 7.675], [7.179, 9.641, 5.594], [0.771, 4.534, 8.488], [8.822, 2.155, 8.634], [4.677, 1.736, 8.514], [7.409, 4.086, 10.401], [8.435, 2.931, 7.268], [2.848, 8.749, 9.231], [1.681, 3.062, 15.785], [1.874, 6.401, 12.05], [4.353, 2.072, 11.449], [1.352, 7.004, 6.52], [7.817, 1.752, 6.283], [5.42, 7.312, 5.432], [9.778, 3.491, 6.568], [9.946, 3.949, 11.048], [3.579, 0.453, 6.077], [0.786, 8.644, 15.704], [2.006, 3.444, 6.457], [3.756, 8.4, 10.515], [9.753, 10.49, 5.926], [1.272, 7.04, 8.153], [3.081, 7.32, 11.487], [5.799, 8.831, 5.999], [4.169, 9.749, 11.266], [2.869, 7.014, 5.971], [3.483, 1.284, 12.594], [7.788, 0.97, 9.049], [6.238, 1.427, 8.838], [0.658, 9.84, 6.422], [9.204, 5.645, 9.282], [2.009, 0.063, 5.867], [8.093, 2.44, 12.336], [0.725, 9.852, 8.031], [8.015, 0.48, 10.55], [8.105, 2.553, 15.967], [3.978, 0.544, 7.655], [3.627, 3.347, 6.28], [6.863, 5.808, 13.646], [0.627, 9.028, 10.545], [5.976, 8.555, 7.592], [4.214, 4.76, 5.681], [7.401, 4.099, 7.791], [0.914, 7.164, 13.042], [9.991, 9.296, 13.149], [3.893, 1.864, 9.927], [8.427, 3.906, 11.674], [0.052, 4.967, 9.88], [7.33, 1.045, 11.892], [2.645, 5.259, 12.957], [1.253, 8.626, 9.028], [8.024, 5.144, 12.667], [4.566, 9.791, 5.516], [4.319, 6.324, 6.176], [0.909, 0.85, 14.866], [1.122, 5.825, 10.732], [6.868, 4.367, 23.036], [9.455, 2.614, 24.134], [4.205, 9.616, 24.127], [6.874, 6.209, 20.274], [9.457, 9.614, 24.132], [8.308, 0.867, 24.56], [5.459, 6.115, 22.551], [2.737, 6.116, 22.747], [1.621, 4.367, 23.038], [9.724, 9.076, 17.536], [1.461, 7.657, 20.874], [0.568, 2.566, 20.343], [9.454, 6.113, 24.134], [5.499, 4.37, 24.511], [5.579, 0.326, 18.115], [5.398, 8.52, 16.239], [0.249, 7.869, 24.5], [5.525, 2.772, 16.559], [6.847, 4.305, 20.926], [1.622, 7.867, 23.031], [1.683, 0.857, 20.849], [8.307, 4.367, 24.562], [6.964, 4.908, 15.017], [0.248, 4.362, 24.508], [0.977, 6.057, 15.554], [8.738, 6.213, 19.626], [3.568, 3.34, 16.557], [6.342, 9.18, 14.622], [1.493, 4.328, 20.922], [6.87, 7.862, 23.032], [9.462, 1.156, 20.43], [2.734, 2.619, 22.75], [9.984, 3.307, 14.032], [9.361, 7.253, 16.846], [3.465, 9.639, 19.52], [0.21, 2.609, 22.552], [7.985, 2.64, 20.437], [7.989, 6.113, 22.74], [1.075, 9.965, 18.054], [5.456, 2.625, 22.551], [6.872, 0.867, 23.032], [2.734, 9.617, 22.739], [1.538, 9.482, 19.987], [5.498, 0.868, 24.499], [0.14, 5.941, 20.373], [8.377, 9.804, 20.447], [8.308, 7.86, 24.56], [5.163, 6.333, 19.24], [7.984, 2.618, 22.746], [3.058, 7.87, 24.558], [3.077, 7.793, 17.656], [4.205, 2.618, 24.137], [3.37, 5.486, 16.61], [1.619, 0.866, 23.033], [8.584, 9.163, 15.334], [3.058, 0.865, 24.558], [3.117, 1.481, 17.251], [0.207, 9.618, 22.547], [5.499, 7.867, 24.503], [7.364, 1.032, 17.324], [1.223, 1.22, 16.942], [3.058, 4.37, 24.568], [4.206, 6.117, 24.136], [3.261, 5.79, 18.596], [5.457, 9.612, 22.544], [6.975, 0.84, 20.906], [9.984, 8.865, 19.641], [6.68, 0.49, 15.497], [0.214, 6.112, 22.554], [7.971, 9.823, 18.456], [0.248, 0.862, 24.506], [7.981, 9.614, 22.75], [0.694, 2.495, 18.382], [0.349, 0.932, 12.136], [9.72, 4.498, 16.942], [9.557, 3.908, 20.285], [7.077, 7.368, 13.932], [4.999, 8.868, 18.256], [1.236, 2.586, 13.661], [1.241, 5.869, 18.764], [4.323, 1.727, 19.998], [6.489, 2.848, 14.807], [4.153, 3.721, 14.479], [3.594, 3.864, 18.544], [5.354, 5.613, 13.037], [7.372, 10.431, 13.045], [4.545, 9.595, 13.848], [9.508, 0.552, 16.761], [2.585, 7.288, 15.654], [5.836, 1.527, 11.645], [7.147, 8.11, 20.886], [9.278, 0.433, 14.426], [7.434, 2.55, 18.61], [9.932, 7.43, 14.677]]}, "structure_after_r2SCAN": {"cell_angstrom": [10.5, 10.5, 30.0], "elements": "Si O Si O O Si Si O Si O O O O Si O Si O O O O Si O Si O O Si Si Si O O O O Si O O Si O O O Si O O O Si O Si O O O O O O O Si Si O O O O O O O Si Si Si O Si O O Si O O Hf Hf Hf Hf Hf O O O Hf Hf O Hf Hf O O O O O O Hf O O O O O O Hf Hf O Hf O O O O O O Hf O O O Hf O Hf O Hf Hf O O O O O Hf O Hf O O O O O Hf Hf O Hf Hf O O O O O O O O O O Ra O O Po Po O Ra Po O O O O O O Po O O Po O Po", "tags": "1111001010010000000001011110000101010010101000101011001100011111111100112221222221112211211212121111121211121212221211212212121212211221211121221111111111111111111111", "positions_angstrom": [[7.694, 5.028, 9.113], [4.2, 3.602, 11.706], [3.523, 10.133, 12.71], [2.03, 9.552, 12.735], [0.617, 8.298, 5.924], [5.634, 7.336, 8.605], [4.117, 4.501, 13.043], [6.863, 6.361, 9.054], [0.583, 9.805, 12.004], [8.092, 10.269, 8.0], [0.619, 5.64, 6.06], [5.15, 7.831, 10.017], [3.835, 1.949, 5.434], [0.667, 4.243, 6.89], [4.625, 6.351, 7.779], [8.202, 0.136, 6.406], [4.425, 3.103, 7.675], [7.179, 9.641, 5.594], [0.771, 4.534, 8.488], [8.822, 2.155, 8.634], [4.677, 1.736, 8.514], [7.402, 4.065, 10.391], [8.435, 2.931, 7.268], [2.836, 8.756, 9.242], [1.666, 3.002, 15.676], [1.882, 6.366, 12.048], [4.313, 2.031, 11.428], [1.352, 7.004, 6.52], [7.817, 1.752, 6.283], [5.42, 7.312, 5.432], [9.778, 3.491, 6.568], [9.944, 3.897, 11.019], [3.579, 0.453, 6.077], [0.759, 8.599, 15.649], [2.006, 3.444, 6.457], [3.748, 8.383, 10.514], [9.753, 10.49, 5.926], [1.272, 7.04, 8.153], [3.081, 7.284, 11.471], [5.799, 8.831, 5.999], [4.167, 9.716, 11.291], [2.869, 7.014, 5.971], [3.418, 1.267, 12.563], [7.788, 0.97, 9.049], [6.238, 1.427, 8.838], [0.658, 9.84, 6.422], [9.199, 5.629, 9.295], [2.009, 0.063, 5.867], [8.068, 2.415, 12.313], [0.725, 9.852, 8.031], [7.992, 0.458, 10.541], [8.196, 2.461, 15.93], [3.978, 0.544, 7.655], [3.627, 3.347, 6.28], [6.859, 5.772, 13.602], [0.587, 8.97, 10.517], [5.976, 8.555, 7.592], [4.214, 4.76, 5.681], [7.401, 4.099, 7.791], [0.943, 7.099, 13.074], [9.954, 9.229, 13.088], [3.865, 1.802, 9.91], [8.43, 3.875, 11.654], [0.047, 4.943, 9.878], [7.3, 1.024, 11.874], [2.667, 5.226, 12.951], [1.244, 8.614, 9.014], [8.03, 5.123, 12.634], [4.566, 9.791, 5.516], [4.319, 6.324, 6.176], [0.849, 0.809, 14.761], [1.111, 5.788, 10.744], [6.942, 4.225, 22.95], [9.529, 2.472, 24.048], [4.279, 9.474, 24.041], [6.945, 6.073, 20.194], [9.531, 9.472, 24.046], [8.382, 0.726, 24.474], [5.533, 5.973, 22.465], [2.811, 5.974, 22.66], [1.695, 4.225, 22.952], [9.764, 8.97, 17.482], [1.526, 7.53, 20.781], [0.644, 2.419, 20.245], [9.528, 5.971, 24.047], [5.573, 4.228, 24.424], [5.617, 0.224, 18.026], [5.433, 8.448, 16.196], [0.322, 7.727, 24.414], [5.584, 2.735, 16.499], [6.93, 4.168, 20.841], [1.695, 7.726, 22.944], [1.764, 0.726, 20.757], [8.381, 4.225, 24.476], [6.997, 4.901, 14.99], [0.322, 4.22, 24.422], [0.966, 5.999, 15.548], [8.808, 6.073, 19.564], [3.594, 3.218, 16.423], [6.318, 9.146, 14.576], [1.559, 4.186, 20.839], [6.944, 7.72, 22.946], [9.536, 1.025, 20.347], [2.808, 2.477, 22.664], [9.926, 3.352, 13.954], [9.346, 7.167, 16.784], [3.534, 9.516, 19.431], [0.284, 2.467, 22.466], [8.064, 2.511, 20.367], [8.063, 5.971, 22.654], [1.134, 9.872, 17.977], [5.529, 2.483, 22.465], [6.945, 0.725, 22.946], [2.808, 9.476, 22.653], [1.604, 9.363, 19.907], [5.571, 0.726, 24.413], [0.238, 5.795, 20.302], [8.427, 9.681, 20.386], [8.382, 7.718, 24.474], [5.24, 6.228, 19.132], [8.058, 2.477, 22.659], [3.132, 7.729, 24.471], [3.093, 7.678, 17.569], [4.279, 2.476, 24.05], [3.447, 5.405, 16.452], [1.693, 0.725, 22.946], [8.534, 9.067, 15.262], [3.132, 0.723, 24.472], [3.168, 1.343, 17.028], [0.281, 9.476, 22.46], [5.573, 7.725, 24.417], [7.396, 0.929, 17.274], [1.257, 1.097, 16.835], [3.131, 4.228, 24.481], [4.28, 5.976, 24.05], [3.337, 5.687, 18.46], [5.531, 9.471, 22.458], [7.049, 0.705, 20.821], [10.044, 8.761, 19.562], [6.712, 0.448, 15.426], [0.288, 5.97, 22.467], [7.996, 9.705, 18.388], [0.322, 0.72, 24.42], [8.055, 9.472, 22.664], [0.759, 2.35, 18.281], [0.279, 0.899, 12.073], [9.718, 4.436, 17.021], [9.639, 3.761, 20.146], [7.03, 7.341, 13.843], [5.061, 8.788, 18.21], [1.139, 2.568, 13.621], [1.324, 5.743, 18.686], [4.415, 1.684, 19.938], [6.604, 2.846, 14.812], [4.171, 3.585, 14.369], [3.611, 3.763, 18.385], [5.365, 5.522, 12.994], [7.358, 10.398, 13.008], [4.479, 9.599, 13.869], [9.539, 0.422, 16.68], [2.576, 7.176, 15.6], [5.8, 1.513, 11.668], [7.215, 7.976, 20.792], [9.244, 0.315, 14.389], [7.467, 2.432, 18.554], [9.929, 7.35, 14.672]]}, "run_times": ["melt and quench of 2 cells with the learned potential PET-MAD, 64 runs (166 atoms): 2,063 to 6,003 s each on 4 vCPUs (AMD EPYC, Intel Xeon).", "r²SCAN relaxation, 128 runs (166 atoms): 557 to 3,109 s each on 16 vCPUs (AMD EPYC, Intel Xeon).", "HSE06 single point, 4 runs (166 atoms): 847 to 1,569 s each on 16 vCPUs (AMD EPYC, Intel Xeon)."]}